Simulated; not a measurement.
{"formula": "PaCuP2", "space_group": "I4/mmm", "property": "relaxed structure and formation energy", "method": {"name": "r²SCAN", "program": "dft", "known_error": "On compounds of Pa to Cm in our tests, with or without rVV10, it missed over 50 measured formation enthalpies by 0.07 to 0.08 eV per atom and 147 volumes by 2.2% on average. Its competing phases and elements may have used any of our builds. Put on one zero, their energies agreed within 0.13 meV per atom in nine of ten, but about one magnetic run in fifty ended in another state."}, "notes": ["A learned potential took the relaxation's first steps, and DFT finished it. No distortion of lower symmetry was looked for, except any that an order of spins or orbitals brings, so the crystal may be unstable against one.", "The values with spin–orbit coupling rest on a further run, with no atom moved. All the others leave it out. With Pa to Cm we haven't tested the coupling's effect on the formation energy against measurement, and it can differ much between functionals and between programs.", "The hull is built from a list of measured and predicted phases of these elements, in the same method. Most of those were relaxed by a learned potential and then loosely by DFT, which in a few left the potential's cell as it was.", "In our tests the cohesive energies of 22 transition metals missed by 0.4 eV per atom on average, and a compound carries its elements' errors in proportion.", "In our tests the cohesive energies of Th to Cm missed by up to 1 eV per atom.", "The states at the Fermi level are averaged over about 0.1 eV.", "A label such as P1 counts that element's sites, in the structure's order.", "Our list of phases has no other structure of this formula, so none was compared.", "Few compounds of Pa have been made, so a missing competing phase is likelier than usual.", "Protactinium has no stable isotope, so this crystal is radioactive.", "DFT can miss strong correlation in the 5f bands of protactinium, so the real states at the Fermi level may be quite different."], "values": {"formation_energy_eV_per_atom": -0.86, "energy_above_hull_meV_per_atom": 42, "cohesive_energy_eV_per_atom": 5.12, "band_gap_eV": 0.0, "states_at_fermi_level_per_eV_per_atom": 0.68, "unenhanced_sommerfeld_coefficient_mJ_per_K2_per_mol_of_atoms": 1.59, "density_g_per_cm3": 8.74, "volume_Å3_per_atom": 16.94, "magnetic_order": "none", "formation_energy_with_spin_orbit_eV_per_atom": -0.87, "band_gap_with_spin_orbit_eV": 0.0, "states_at_fermi_level_with_spin_orbit_per_eV_per_atom": 0.77, "dimensions_of_bonding": 3, "is_polar": false, "nearest_neighbours_Å": {"Cu–P": 2.41, "P–P": 2.73, "Pa–P": 2.76}, "neighbours": {"Pa": "8 P (4 at 2.76 and 4 at 2.96 Å), 4 Cu at 3.22 Å and 5 Pa (4 at 3.86 and 1 at 3.94 Å)", "Cu": "4 P at 2.41 Å, 4 Cu at 2.73 Å and 4 Pa at 3.22 Å [CuP₄ tetrahedron]", "P1": "4 P at 2.73 Å and 4 Pa at 2.76 Å", "P2": "4 Cu at 2.41 Å and 4 Pa at 2.96 Å"}, "lowest_mixture_of_other_formulas": [{"formula": "PaCu2P2", "space_group": "P-3m1", "share_of_atoms": 0.625, "formation_energy_eV_per_atom": -0.742, "structure_is_by_analogy": true}, {"formula": "PaP2", "space_group": "I4mm", "share_of_atoms": 0.375, "formation_energy_eV_per_atom": -1.168, "structure_is_by_analogy": true}], "energy_above_that_mixture_meV_per_atom": 42}, "structure": {"cell": {"a": 3.862, "c": 18.164}, "sites": [["Pa", "4e", 0, 0, 0.1083], ["Cu", "4d", 0, 0.5, 0.25], ["P", "4c", 0, 0.5, 0], ["P", "4e", 0, 0, 0.3294]], "relaxed_in": "r²SCAN", "before_relaxation": {"source": "a calculated one from the Open Quantum Materials Database", "space_group": "I4/mmm", "cell": {"a": 3.849, "c": 18.213}, "sites": [["Pa", "4e", 0, 0, 0.1091], ["Cu", "4d", 0, 0.5, 0.25], ["P", "4c", 0, 0.5, 0], ["P", "4e", 0, 0, 0.3314]]}}, "notes_on_the_results": {"notes": ["Through its 8 P, Pa shares faces with 5 Pa, edges with 4 Cu, and corners with 8 Pa and 8 Cu. Through its 4 P, Cu shares edges with 4 Pa and 4 Cu, and corners with 8 Pa and 4 Cu (Cu–P–Cu 106°).", "The formation energy is relative to tetragonal Pa, fcc Cu and black P (measured enthalpies usually start from red P or else from white P, which lies higher).", "The relaxed crystal is itself among the listed phases, one built by analogy.", "No lower state came from starting with parallel or opposed spins."]}, "run_times": {"relaxation_and_ground_state": ["The learned potential PET-MAD, first guess at the structure, which DFT may not use (8 atoms): 17 s on 4 vCPUs (AMD EPYC).", "r²SCAN single point, 10 runs: from 8 s (8 atoms, 243 k-points, light settings) to 57 s (16 atoms, 128 k-points, spin-polarised, light settings) on 4 vCPUs (Intel Xeon), summing to 3.3 min.", "r²SCAN single point, 2 runs (16 atoms, 128 k-points, spin-polarised, light settings): 6 to 12 s each on 16 vCPUs.", "r²SCAN relaxation (8 atoms, 288 k-points, 7 steps): 24 s on 4 vCPUs (Intel Xeon).", "r²SCAN single point with band energies (8 atoms, 400 k-points, bands at 157 k-points): 23 s on 4 vCPUs (Intel Xeon).", "r²SCAN single point with density of states (8 atoms, 144 k-points, 1,152-point k-mesh for the density of states): 18 s on 4 vCPUs (Intel Xeon).", "r²SCAN+SOC single point with density of states (8 atoms, 144 k-points, 1,152-point k-mesh for the density of states): 15 s on 16 vCPUs (Intel Xeon).", "Together these used 27 vCPU-minutes."]}}